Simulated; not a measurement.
{"formula": "MgGa2SnAs4", "space_group": "I-42m", "property": "shifts of the vibrations at Γ with pressure", "method": {"name": "harmonic modes at Γ, from force constants by displacements in r²SCAN+rVV10, in cells with 2% less and more volume, with the shape and atoms relaxed", "program": "The DFT code, with our own scripts for the modes and their slopes", "known_error": "In our tests on 14 insulators without moments, half of 62 measured slopes, all under 10 cm⁻¹ per GPa, were met within 0.4, and nine in ten within 1.1."}, "notes": ["A Grüneisen parameter is −d ln ν/d ln V, and a slope is that times the frequency over the bulk modulus, both at zero pressure and 0 K.", "In our tests, two codes' Grüneisen parameters differed by up to 0.15 for lines above 170 cm⁻¹, and mostly by up to 0.4 for those from 90 to 150, and none under 90 was compared. For a line near 90 cm⁻¹ that pressure softens fast, they were −5.9 and −4.4.", "Polar modes are taken at their transverse frequencies.", "The values leave out spin–orbit coupling.", "The remaining notes are on the crystal's structure and ground state.", "With spin–orbit coupling a gap in r²SCAN+rVV10 is usually too narrow, so it needn't be nearer the real one than the gap without."], "caution": "The crystal's structure or ground state is in some doubt; see the notes after the results.", "values": {"highest_mode_slope_cm-1_per_GPa": 8.2, "highest_mode_gruneisen_parameter": 1.58, "least_gruneisen_parameter_of_modes_from_50_cm-1": -1.8, "modes": [{"frequency_cm-1": 70, "symmetry": "E", "allowed_in": "Raman and infrared", "gruneisen_parameter": -1.8, "slope_cm-1_per_GPa": -1.9, "kinetic_energy_and_motion": "As 45%, Ga 28%, Sn 23%"}, {"frequency_cm-1": 90, "symmetry": "B1", "allowed_in": "Raman", "gruneisen_parameter": -0.3, "slope_cm-1_per_GPa": -0.5, "kinetic_energy_and_motion": "Ga 67%, As 33%"}, {"frequency_cm-1": 99, "symmetry": "B2", "allowed_in": "Raman and infrared", "gruneisen_parameter": -0.3, "slope_cm-1_per_GPa": -0.5, "kinetic_energy_and_motion": "As 49%, Sn 35%, Mg 16%"}, {"frequency_cm-1": 103, "symmetry": "E", "allowed_in": "Raman and infrared", "gruneisen_parameter": -0.3, "slope_cm-1_per_GPa": -0.6, "kinetic_energy_and_motion": "As 53%, Ga 25%"}, {"frequency_cm-1": 185, "symmetry": "A2", "allowed_in": "neither Raman nor infrared", "gruneisen_parameter": 1.48, "slope_cm-1_per_GPa": 4.3, "kinetic_energy_and_motion": "As 100%; stretches Ga–As"}, {"frequency_cm-1": 187, "symmetry": "A1", "allowed_in": "Raman", "gruneisen_parameter": 1.08, "slope_cm-1_per_GPa": 3.2, "kinetic_energy_and_motion": "As 100%"}, {"frequency_cm-1": 201, "symmetry": "E", "allowed_in": "Raman and infrared", "gruneisen_parameter": 1.18, "slope_cm-1_per_GPa": 3.7, "kinetic_energy_and_motion": "Ga 59%, Sn 21%; stretches Ga–As"}, {"frequency_cm-1": 206, "symmetry": "A1", "allowed_in": "Raman", "gruneisen_parameter": 1.23, "slope_cm-1_per_GPa": 4.0, "kinetic_energy_and_motion": "As 100%"}, {"frequency_cm-1": 220, "symmetry": "B2", "allowed_in": "Raman and infrared", "gruneisen_parameter": 1.11, "slope_cm-1_per_GPa": 3.8, "kinetic_energy_and_motion": "Sn 38%, Ga 30%, As 28%"}, {"frequency_cm-1": 232, "symmetry": "E", "allowed_in": "Raman and infrared", "gruneisen_parameter": 1.51, "slope_cm-1_per_GPa": 5.5, "kinetic_energy_and_motion": "As 62%, Sn 22%, Ga 16%"}, {"frequency_cm-1": 240, "symmetry": "B1", "allowed_in": "Raman", "gruneisen_parameter": 1.68, "slope_cm-1_per_GPa": 6.3, "kinetic_energy_and_motion": "As 67%, Ga 33%; stretches Ga–As"}, {"frequency_cm-1": 241, "symmetry": "E", "allowed_in": "Raman and infrared", "gruneisen_parameter": 1.6, "slope_cm-1_per_GPa": 6.0, "kinetic_energy_and_motion": "As 50%, Ga 47%; stretches Ga–As"}, {"frequency_cm-1": 247, "symmetry": "B2", "allowed_in": "Raman and infrared", "gruneisen_parameter": 1.15, "slope_cm-1_per_GPa": 4.5, "kinetic_energy_and_motion": "As 48%, Ga 45%; stretches Ga–As"}, {"frequency_cm-1": 304, "symmetry": "E", "allowed_in": "Raman and infrared", "gruneisen_parameter": 1.5, "slope_cm-1_per_GPa": 7.1, "kinetic_energy_and_motion": "Mg 74%, As 25%; stretches Mg–As"}, {"frequency_cm-1": 330, "symmetry": "B2", "allowed_in": "Raman and infrared", "gruneisen_parameter": 1.58, "slope_cm-1_per_GPa": 8.2, "kinetic_energy_and_motion": "Mg 76%, As 24%; stretches Mg–As"}], "bulk_modulus_GPa": 64, "percent_change_of_axes_for_1_percent_of_volume": {"a": 0.35, "c": 0.3}}, "structure": {"cell": {"a": 5.819, "c": 11.735}, "sites": [["Mg", "2a", 0, 0, 0], ["Ga", "4d", 0, 0.5, 0.25], ["Sn", "2b", 0, 0, 0.5], ["As", "8i", 0.2471, 0.2471, 0.1333]], "relaxed_in": "r²SCAN+rVV10", "starting_structure": "a calculated one from the Alexandria database"}, "ground_state": {"method": "r²SCAN+rVV10", "program": "dft", "energy_above_hull_meV_per_atom": 24, "magnetic_order": "none"}, "notes_on_the_results": {"notes": ["A separate calculation of its harmonic spectrum, by frozen waves, found no imaginary mode at its own wavevectors.", "The remaining notes are on the crystal's structure and ground state.", "At its size, the gap in r²SCAN+rVV10 is typically 20 to 40% too narrow, by our tests, and can be under half the real one."]}, "run_times": {"this_property": ["r²SCAN+rVV10 relaxation in a fixed cell, 5 runs (8 atoms, 200 k-points): from 5 s (1 step) to 14 s (3 steps) on 16 vCPUs (AMD EPYC), summing to 46 s.", "r²SCAN+rVV10 finite-difference Γ-point phonons with their ground state, 3 runs (8 atoms, 147 k-points): 54 to 57 s each on 16 vCPUs (AMD EPYC), summing to 2.8 min.", "Together these used 56 vCPU-minutes."]}}